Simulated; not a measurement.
{"formula": "Nd10S19", "space_group": "P4_2/n", "property": "band gap", "method": {"name": "HSE06, without phonons or spin–orbit coupling", "program": "our DFT code", "known_error": "In our tests on six semiconductors with 4f electrons in the core, HSE06's gap was narrower than the measured one, mostly an edge of absorption, by 0.35 eV on average and by up to 0.6."}, "notes": ["Real 4f levels can lie within the gap, and absorb light below it.", "The remaining notes are on the crystal's structure and ground state.", "Nd is calculated as trivalent, with its 4f electrons held in the core, so their moment and levels are left out. Its PAW file is pslibrary's, regenerated with an added f projector that was set by agreement with VASP."], "structure": {"origin_choice": 2, "cell": {"a": 8.967, "c": 16.221}, "sites": [["Nd", "4e", 0.75, 0.25, 0.1142], ["Nd", "8g", 0.0408, 0.1517, 0.3774], ["Nd", "8g", 0.0557, 0.1455, 0.8973], ["S", "2a", 0.25, 0.25, 0.25], ["S", "4e", 0.75, 0.25, 0.4342], ["S", "8g", 0.0298, 0.6978, 0.2509], ["S", "8g", 0.049, 0.1517, 0.0737], ["S", "8g", 0.0532, 0.1482, 0.5619], ["S", "8g", 0.0779, 0.612, 0.7501]], "relaxed_in": "r²SCAN", "starting_structure": "a calculated one from the Materials Project"}, "values": {"band_gap_eV": 1.19, "gap_type": "direct", "valence_top_at": "Γ", "conduction_bottom_at": "Γ", "least_direct_gap_eV": 1.19}, "ground_state": {"method": "r²SCAN", "program": "our DFT code", "energy_above_hull_meV_per_atom": 0, "band_gap_eV": 0.74, "magnetic_order_without_4f_moments": "none"}, "run_times": {"this_property": ["Our DFT code, HSE06 single point with band energies (58 atoms, 4 k-points, bands at 2 k-points): 6.1 min on 32 vCPUs (Intel Xeon)."]}}